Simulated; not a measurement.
{"formula": "ZrZnGa6", "space_group": "Cmmm", "property": "magnetic moments under pressure", "method": {"name": "r²SCAN, from cells of slightly less and more volume with the shape and atoms relaxed, at 0 K", "program": "dft", "known_error": "In our tests of r²SCAN on three strongly magnetic metals, the net moment's fall with pressure was within 12% of the measured one in two of them, but three times too small in YFe₂, and in 29 crystals whose d ln m/d ln V was 1 or more, another meta-GGA found no magnetic order in half, and typically differed by a factor of two in the rest."}, "caution": "Some of these results are doubtful; see the notes after them.", "values": {"log_moment_slope_with_log_volume": null, "hydrostatic_bulk_modulus_GPa": 79.4}, "structure": {"cell": {"a": 6.06, "b": 9.351, "c": 4.897}, "sites": [["Zr", "2a", 0, 0, 0], ["Zn", "2b", 0.5, 0, 0], ["Ga", "4e", 0.25, 0.25, 0], ["Ga", "4h", 0.2952, 0, 0.5], ["Ga", "4j", 0, 0.2052, 0.5]], "relaxed_in": "r²SCAN", "starting_structure": "a calculated one from the Alexandria database"}, "ground_state": {"method": "r²SCAN", "program": "dft", "energy_above_hull_meV_per_atom": 137, "magnetic_order": "antiferromagnetic", "kind_of_order_is_decided_in_this_method": false}, "notes_on_the_results": {"notes": ["With 2% less and more volume (steps of 0.02 in ln V), and the shape and atoms relaxed, in the same magnetic order, the pressure changes by +1.67 and −1.51 GPa, which is a bulk modulus of 79.4 GPa. Each 1% of volume changes a by 0.27%, b by 0.30% and c by 0.43%.", "The integral of the spin density's size, which is 0.05 μB per atom, changes by −0.89% when squeezed and by −0.03% when stretched. Those make no single slope, as where the spin state changes. The squeezed side alone gives a d ln m/d ln V of 0.44 and the stretched side −0.01, and neither counts as a result.", "Its elastic constants didn't settle whether the structure is mechanically stable, and these results are for it with its symmetry kept.", "The remaining notes are on the crystal's structure and ground state.", "The magnetic order is undecided, since the lowest states are too close to rank with confidence. DFT often gives a metal weak moments that the real one lacks, so this one's may not be real."]}, "run_times": {"this_property": ["r²SCAN relaxation in a fixed cell, 6 runs (16 atoms, 320 k-points, spin-polarised): from 20 s (2 steps) to 51 s (4 steps) on 16 vCPUs (Intel Xeon), summing to 3.9 min."]}}